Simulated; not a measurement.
{"formula": "Hf2Nb4Ga3C3", "space_group": "C2/c", "property": "orbital make-up of the electronic states", "method": {"name": "r²SCAN, with Löwdin's projections of the states", "program": "our DFT code", "known_error": "In our tests on 61 crystals, our DFT code and VASP agreed within 0.05 eV on a centre and 1 point on a share nine times in ten, but another choice of orbitals often changes a share by 10 to 60% of itself, and typically moves a centre by 0.1 eV, or by 0.3 for an early metal's d and 0.7 for a metal's p."}, "notes": ["Our DFT code projects the states on free atoms' orbitals, made orthogonal by Löwdin's method, and our own script averages over energy, so counts and shares are approximate.", "A shell's centre is the mean energy of the middle 80% of its filled states, over all its element's atoms, and its marks are the means around their 10% and 90% points. Its count includes its share of the bonds, so a formally empty shell has one too.", "Energies are from the Fermi level, and states are counted down to −17 eV. A shell may have gaps between its marks, so its centre is a mean and needn't be a level. Weight in a distant band can pull a mark far out, and the centre too.", "Densities of states are of both spins, and are converged to about 5%, except beside narrow peaks and in dips. Those at the Fermi level are averaged over about 0.1 eV, so beside a steep edge they take in its tail.", "The rest of the states lies in shells that aren't named, such as most elements' outer s, or in no orbital, as between the atoms. Most metals' empty p shells aren't projected on, so their neighbours' counts and shares take in part of that weight.", "These states are calculated without spin–orbit coupling, which would split Hf 5d."], "structure": {"cell": {"a": 9.506, "b": 5.489, "c": 14.088, "beta": 103.06}, "sites": [["Hf", "8f", 0.0491, 0.082, 0.9022], ["Nb", "8f", 0.1122, 0.4135, 0.0868], ["Nb", "8f", 0.2224, 0.418, 0.4132], ["Ga", "4e", 0, 0.5488, 0.25], ["Ga", "8f", 0.1846, 0.1001, 0.2509], ["C", "4c", 0.25, 0.25, 0], ["C", "8f", 0.0834, 0.2499, 0.5001]], "relaxed_in": "r²SCAN", "starting_structure": "a calculated one from the Open Quantum Materials Database"}, "values": {"filled_shells": {"Hf 5d": {"electrons_per_atom": 2.9, "centre_eV": -3.16, "lower_mark_eV": null, "upper_mark_eV": -0.7}, "Nb 4d": {"electrons_per_atom": 4.1, "centre_eV": -3.23, "lower_mark_eV": null, "upper_mark_eV": -0.8}, "Ga 4s": {"electrons_per_atom": 1.1, "centre_eV": -6.44, "lower_mark_eV": -8.8, "upper_mark_eV": -3.2}, "Ga 4p": {"electrons_per_atom": 2.2, "centre_eV": -2.9, "lower_mark_eV": -7.2, "upper_mark_eV": -1.1}, "C 2p": {"electrons_per_atom": 3.2, "centre_eV": -4.44, "lower_mark_eV": -5.8, "upper_mark_eV": -2.9}}, "states_at_the_fermi_level_per_eV_per_atom": 0.29, "mean_states_per_eV_per_atom_in_ranges_from_the_fermi_level": {"−1.5 to 0 eV": 0.36, "−0.3 to 0 eV": 0.29, "0 to 0.3 eV": 0.36, "0 to 1.5 eV": 0.47}, "shares_at_the_fermi_level_percent": {"Nb 4d": 60, "Hf 5d": 18, "Ga 4p": 13, "C 2p": 5, "Ga 4s": 1, "the rest": 3}, "states_at_the_fermi_level_per_eV_per_atom_of_its_element": {"Hf 5d": 0.32, "Nb 4d": 0.52, "Ga 4s": 0.009, "Ga 4p": 0.15, "C 2p": 0.06}}, "ground_state": {"method": "r²SCAN", "program": "our DFT code", "energy_above_hull_meV_per_atom": 1, "magnetic_order": "none"}, "notes_on_the_results": {"notes": ["Part of Hf 5d lies far down, among the s bands, which pull its lower mark down to −8.5 eV, so that isn't given as a value.", "Part of Nb 4d lies far down, among the s bands, which pull its lower mark down to −7.7 eV, so that isn't given as a value.", "Within 1.5 eV of the Fermi level the density of states, per eV and atom and averaged over about 0.1 eV, is highest (0.61) at the upper end of that range. Within 1.5 eV of the Fermi level it is lowest (0.27) at −0.35 eV."]}, "run_times": {"this_property": ["Our DFT code, r²SCAN single point with density of states (24 atoms, 8×8×8 k-mesh, 14×14×14 k-mesh for the density of states): 3.9 min on 16 vCPUs (AMD EPYC)."]}}